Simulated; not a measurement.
{"formula": "TmFe2Si2", "space_group": "I4/mmm", "property": "optical response and colour of a metal", "method": {"name": "r²SCAN", "program": "our DFT code", "known_error": "In our tests on 21 metals, its reflectance near 633 nm missed the measured one by 4 percentage points in the median, but by 19 to 28 in copper, TiN and AuAl₂, and in an earlier test by 38 in VN."}, "notes": ["The spectrum is that of independent particles, without local fields or spin–orbit coupling. The free electrons' damping isn't calculated, but taken as 0.1 eV. The transitions between bands are smeared by 0.1 eV, and their lifetimes, which would smooth peaks and dips, are left out.", "A reflectance is a flat surface's at normal incidence, and the colour is that of its mirror reflection in daylight. They and ε are means over polarisations. The film is free-standing and has that mean ε, and the sunlight is AM1.5G. The sphere is far smaller than the wavelength, and a value for a range is a mean over photon energy. The dip is the lowest clear local minimum from 390 to 750 nm, and its place is only rough.", "These are the figures of the magnetic order that is given, and can change much with that order. The plasma energy and colour can be far off if the moments are false. The 4f electrons of Tm are held in the core, so every transition from or to them is missing.", "The lowest plasmon is taken as the first energy at which ε₁ rises through zero with an ε₂ under 2, or under 5 if that zero is sharp. The strongest peak of energy loss can lie far higher. Over 8 eV ε₁ often grazes zero, so the plasmon can be many eV wide, and another zero could have counted. Its energy hasn't been tested against measurement.", "The remaining notes are on the crystal's structure and ground state.", "Tm is calculated as trivalent, with its 4f electrons held in the core, so their moment and levels are left out. Its PAW file is pslibrary's, regenerated with an added f projector that was set by agreement with VASP.", "r²SCAN can give a metal moments that are too large, or that the real one lacks, and can choose the wrong order."], "structure": {"cell": {"a": 3.817, "c": 10.414}, "sites": [["Tm", "2a", 0, 0, 0], ["Fe", "4d", 0, 0.5, 0.25], ["Si", "4e", 0, 0, 0.3871]], "relaxed_in": "r²SCAN", "starting_structure": "a calculated one from the Materials Project"}, "values": {"unscreened_plasma_energy_of_free_electrons_eV": 4.06, "least_unscreened_plasma_energy_over_polarisations_eV": 3.55, "polarisation_of_plasmon_and_onset": "along c", "lowest_plasmon_eV": 17.3, "interband_onset_eV": null, "reflectance_percent": {"450 nm": 39, "550 nm": 46, "633 nm": 48, "650 nm": 48}, "permittivity_at_633_nm": {"ε1": 1.4, "ε2": 15}, "dip_in_reflectance": {"wavelength_nm": 430, "reflectance_percent": 39}, "interband_ε2": {"0.5 eV": 39, "0.75 eV": 32, "1 eV": 26, "1.25 eV": 22, "1.5 eV": 20, "2 eV": 15, "3 eV": 11, "5 eV": 8.2}, "colour_CIELAB": {"L*": 74, "a*": -1, "b*": 7, "C*": 7}, "sunlight_absorbed_by_an_opaque_piece_percent": 47, "daylight_through_a_10_nm_film_percent": 31, "width_of_hyperbolic_range_eV": 0.0, "absorption_of_a_small_sphere_in_water_um2_per_um3": {"400 to 700 nm": 17, "700 to 1350 nm": 6.5}, "mean_interband_ε2_from_800_to_2500_nm": 27}, "ground_state": {"method": "r²SCAN", "program": "our DFT code", "energy_above_hull_meV_per_atom": 0, "magnetic_order_without_4f_moments": "ferromagnetic"}, "notes_on_the_results": {"notes": ["The free electrons' plasma energy is 4.06 eV (3.5 across c and 4.9 along c). The plasmon is given for light polarised along c, where the crystal conducts best. That polarisation's ε₁ first rises through zero at 1.98 eV, but with an ε₂ of 11 that is too damped to count as a plasmon. The lowest zero that is sharp, or has little loss, is the plasmon at 17.30 eV.", "For light polarised along c, the ε₂ of the transitions between bands is already over 1 at 0.3 eV, the lowest energy that is looked at, so no onset is given. A clear window, in which it stays under 1 just above the plasmon, is looked for only where the plasmon lies under 5 eV.", "At 633 nm, by axis, ε is 2.1 + 18i across c and −0.18 + 11i along c. Depending on the polarisation, it reflects 50% across c and 44% along c, a contrast of 6 points.", "The absorption of a small sphere of it in water has no strong, clear peak between 0.5 and 5 eV, but rises to 54 μm² per μm³ by 5 eV. The sphere's plasmon needs ε₁ near −3.5 and a small ε₂.", "From 0.79 eV to 1.98 eV, ε₁ is negative for one polarisation and positive for another, and that is the widest of several such stretches. But to count as hyperbolic it has to be larger in size than ε₂ in both, and no such range is 0.05 eV wide. Within that stretch it comes nearest at 1.20 eV, where ε is 5.6 + 24i across c and −15 + 22i along c."]}, "run_times": {"this_property": ["Our DFT code, r²SCAN single point with independent-particle optics (5 atoms, 1,125 k-points, 39 empty bands, spin-polarised): 4.9 min on 4 vCPUs (AMD EPYC)."]}}